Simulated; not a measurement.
{"formula": "NbNi2S3", "space_group": "P2_1/m", "property": "plasma frequency and Fermi velocity", "method": {"name": "r²SCAN+rVV10", "program": "The DFT code and BoltzTraP2 26.3.1", "known_error": "In our tests on 28 metals, its plasma frequencies missed the measured ones by 13% in the median and were mostly too high, most of all in the magnets Fe and FeSn, at 1.7 and 2.6 times the measured."}, "notes": ["BoltzTraP2 interpolated the bands from 2026 irreducible k-points. The sums over the Fermi surface are at 300 K, without spin–orbit coupling. The plasma frequency is Drude's, unscreened. All electrons are taken to have one mean free path λ, which isn't calculated. Correlations that make electrons heavier are left out."], "structure": {"cell": {"a": 6.475, "b": 3.483, "c": 9.205, "beta": 100.33}, "sites": [["Ni", "2e", 0.0718, 0.25, 0.4222], ["Ni", "2e", 0.5892, 0.25, 0.0876], ["Nb", "2e", 0.231, 0.25, 0.7058], ["S", "2e", 0.5764, 0.25, 0.84], ["S", "2e", 0.732, 0.25, 0.4964], ["S", "2e", 0.9447, 0.25, 0.1726]], "relaxed_in": "r²SCAN+rVV10", "starting_structure": "a calculated one from the Alexandria database"}, "values": {"plasma_frequency_eV": 1.88, "rms_fermi_velocity_1e5_m_per_s": 2.09, "resistivity_times_mean_free_path_1e-16_ohm_m2": 32.4, "lowest_plasma_frequency_eV": 0.9, "highest_plasma_frequency_eV": 2.84, "resistivity_times_mean_free_path_along_best_axis_1e-16_ohm_m2": 15.5, "resistivity_times_mean_free_path_along_worst_axis_1e-16_ohm_m2": 106}, "ground_state": {"method": "r²SCAN+rVV10", "program": "dft", "energy_above_hull_meV_per_atom": 114, "magnetic_order": "none"}, "notes_on_the_results": {"notes": ["The plasma frequency is 2.84 eV along b, 1.30 at 19° from [101] and 0.90 along [10−1], with a root mean square of 1.88. On their own k-mesh, these sums have 0.53 states per eV and atom at the Fermi level.", "The resistivity times λ is 15.5 × 10⁻¹⁶ Ω m² along b, 52.9 at 17° from [101] and 106 at 3° from [10−1], with a harmonic mean of 32.4."]}, "run_times": {"this_property": ["r²SCAN+rVV10 single point with band energies, 8 runs (12 atoms, 240 k-points): from 13 s (bands at 274 k-points) to 30 s (bands at 1,013 k-points) on 16 vCPUs, summing to 2.9 min.", "BoltzTraP2, band interpolation and Boltzmann transport, 4 runs (12 atoms, 6 bands): from 2 s (110 irreducible k-points) to 15 s (2,026 irreducible k-points) on 4 vCPUs (Intel Xeon), summing to 24 s.", "Together these used 48 vCPU-minutes."]}}